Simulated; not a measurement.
{"formula": "Y5Sb3", "space_group": "Pnma", "property": "electric field gradients and quadrupole couplings", "method": {"name": "r²SCAN+rVV10", "program": "dft", "known_error": "In our tests on 74 crystals, none a known magnet or with a U, 83 quadrupole couplings lay typically 10% from the measured ones, but small ones can be far off, and in four salts with nearly degenerate d orbitals Fe's Mössbauer splittings were mostly 1.6 to 3 times too large."}, "notes": ["The gradients are for atoms at rest. Vzz is the tensor's principal value of largest size. A coupling is the size of eQVzz/h, for the isotope's tabulated quadrupole moment Q (Stone, IAEA, INDC(NDS)-0833, 2021). A site's number counts its element's sites in the structure's order.", "Spin–orbit coupling is left out, which can move the gradients at and beside Sb. In our tests it moved some heavy elements' by next to nothing, and Bi's in Bi₂Se₃ by over half.", "The gradients are those of the magnetic state, whose order, uneven filling of the orbitals or slight distortion can give a site a gradient or an asymmetry that the structure's symmetry forbids. Where it makes a site's atoms differ, the largest is given. An NQR line leaves out the hyperfine field of that order, which would split it."], "caution": "Some of these results are doubtful; see the notes after them.", "values": {"sites": {"Y1": {"Vzz_1e21_V_per_m2": -4.05, "asymmetry": 0.84}, "Y2": {"Vzz_1e21_V_per_m2": 2.07, "asymmetry": 0.65}, "Y3": {"Vzz_1e21_V_per_m2": -7.79, "asymmetry": 0.49}, "Y4": {"Vzz_1e21_V_per_m2": -7.81, "asymmetry": 0.56}, "Sb1": {"Vzz_1e21_V_per_m2": 7.29, "asymmetry": 0.37, "Vzz_axis": "at 82° to its shortest bond (to Y)", "isotope": "121Sb", "quadrupole_coupling_size_MHz": 95.7, "highest_NQR_line_MHz": 28.0}, "Sb2": {"Vzz_1e21_V_per_m2": 4.6, "asymmetry": 0.79, "Vzz_axis": "at 90° to its shortest bond (to Y)", "isotope": "121Sb", "quadrupole_coupling_size_MHz": 60.4, "highest_NQR_line_MHz": 16.5}}}, "structure": {"cell": {"a": 11.915, "b": 9.253, "c": 8.119}, "sites": [["Y", "4c", 0.0039, 0.25, 0.0265], ["Y", "4c", 0.2262, 0.25, 0.3286], ["Y", "4c", 0.2921, 0.25, 0.8443], ["Y", "8d", 0.0679, 0.0569, 0.6903], ["Sb", "4c", 0.4768, 0.25, 0.093], ["Sb", "8d", 0.1738, 0.5083, 0.0632]], "relaxed_in": "r²SCAN+rVV10", "starting_structure": "a calculated one from the Materials Cloud three-dimensional crystals database, as copied in the data set Massive Atomic Diversity"}, "ground_state": {"method": "r²SCAN+rVV10", "program": "dft", "energy_above_hull_meV_per_atom": 11, "magnetic_order": "ferromagnetic", "kind_of_order_is_decided_in_this_method": false}, "notes_on_the_results": {"notes": ["By Löwdin's projections, Sb1's p orbital along the axis of Vzz holds 1.28 electrons, and the two across it 1.31 each on average; Sb2's p orbital along the axis of Vzz holds 1.29 electrons, and the two across it 1.31 each on average. These counts move charge from anions to cations, so they compare only between sites with like neighbours, and to about 0.03 electron. In our tests an imbalance of under 0.2 electron followed the gradient poorly.", "At Y1, Y2, Y3 and Y4, a coarser mesh of k-points may change the gradient by up to a quarter, or by 0.04 × 10²¹ V/m² where it is small.", "Where the asymmetry is near 1, Vzz's sign and axis say little.", "The remaining notes are on the crystal's structure and ground state.", "The crystal lies 11 meV per atom above another structure of this formula, one from the Materials Project in space group P6_3/mcm.", "The magnetic order is undecided, since the lowest states are too close to rank with confidence. DFT often gives a metal weak moments that the real one lacks, so this one's may not be real."]}, "run_times": {"this_property": ["r²SCAN+rVV10 single point with electric field gradients, 2 runs (32 atoms, spin-polarised): 2.5 min (72 k-points) and 8.0 min (120 k-points) on 16 vCPUs (Intel Xeon).", "r²SCAN+rVV10 single point (32 atoms, 96 k-points, spin-polarised): 2.2 min on 16 vCPUs (AMD EPYC).", "Together these used 3.4 vCPU-hours."]}}